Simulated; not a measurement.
{"formula": "Ra3In2UO9", "space_group": "P-3m1", "property": "electric field gradients and quadrupole couplings", "method": {"name": "r²SCAN", "program": "dft", "known_error": "In our tests on 74 crystals, 83 quadrupole couplings of various elements lay typically 10% from the measured ones, and within 25% four times in five, though small ones can be far off."}, "notes": ["The gradients are for atoms at rest. Vzz is the tensor's principal value of largest size. A coupling is the size of eQVzz/h, for the isotope's tabulated quadrupole moment Q (Stone, IAEA, INDC(NDS)-0833, 2021). A site's number counts its element's sites in the structure's order. The gradients are calculated with harder PAW data than usual, which can change the gradients at elements other than U by about a tenth.", "Spin–orbit coupling is left out, which can move the gradients at and beside In and U. In our tests it moved some heavy elements' by next to nothing, and Bi's in Bi₂Se₃ by over half.", "The remaining notes are on the crystal's structure and ground state.", "Nearly all the compounds of Ra from which the hull is built are copies of like elements' compounds, so a missing competing phase is likelier than usual.", "Where empty 5f levels set the gap, that in r²SCAN can be far narrower than a hybrid functional's, and we haven't tested it against measurement.", "With spin–orbit coupling a gap in r²SCAN is usually too narrow, so it needn't be nearer the real one than the gap without."], "values": {"sites": {"Ra1": {"Vzz_1e21_V_per_m2": 13.4, "asymmetry": 0.0}, "Ra2": {"Vzz_1e21_V_per_m2": -5.32, "asymmetry": 0.0}, "In": {"Vzz_1e21_V_per_m2": 1.65, "asymmetry": 0.0, "isotope": "115In", "quadrupole_coupling_size_MHz": 30.9, "highest_NQR_line_MHz": 5.14}, "U": {"Vzz_1e21_V_per_m2": 3.47, "asymmetry": 0.0, "Vzz_axis": "along c"}, "O1": {"Vzz_1e21_V_per_m2": 8.19, "asymmetry": 0.02, "isotope": "17O", "quadrupole_coupling_size_MHz": 5.07, "highest_NQR_line_MHz": 1.52}, "O2": {"Vzz_1e21_V_per_m2": 3.63, "asymmetry": 0.03, "isotope": "17O", "quadrupole_coupling_size_MHz": 2.25, "highest_NQR_line_MHz": 0.675}}}, "structure": {"cell": {"a": 6.079, "c": 7.478}, "sites": [["Ra", "1a", 0, 0, 0], ["Ra", "2d", "1/3", "2/3", 0.3096], ["In", "2d", "1/3", "2/3", 0.8408], ["U", "1b", 0, 0, 0.5], ["O", "3e", 0.5, 0, 0], ["O", "6i", 0.1622, 0.8378, 0.6604]], "relaxed_in": "r²SCAN", "starting_structure": "a guess, made by putting other elements into another crystal's structure, with its cell estimated from like compounds, by learned potentials and a fit to DFT's volumes"}, "ground_state": {"method": "r²SCAN", "program": "dft", "energy_above_hull_meV_per_atom": 0, "magnetic_order": "none"}, "run_times": {"this_property": ["r²SCAN single point with electric field gradients (15 atoms, 144 k-points, 800 eV cutoff): 55 s on 4 vCPUs (Intel Xeon)."]}}